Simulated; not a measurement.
{"formula": "C22H20CoN6O10", "space_group": "P-1", "property": "refractive index and optical absorption", "method": {"name": "r²SCAN+rVV10 by independent particles, moved to HSE06's gap, without excitons, local fields, phonons or spin–orbit coupling", "program": "dft", "known_error": "We have no test on magnets, and in our tests on 54 other crystals with direct gaps over 1.2 eV, it missed the refractive index measured below the gap by 3% on average."}, "notes": ["The onsets share the error of HSE06's gap. In our tests on 44 magnetic insulators of 3d metals, HSE06 missed the measured gap, mostly an edge of absorption, by 0.7 eV on average, and was usually too wide.", "Coordinates of k are in the reciprocal axes of the conventional cell.", "The remaining notes are on the crystal's structure and ground state.", "Without a U, the gap in r²SCAN+rVV10 of a compound with moments on an open d shell can be several times too narrow.", "r²SCAN+rVV10 can choose the wrong magnetic order, or give one to a crystal that really has none."], "caution": "Some of these results are doubtful; see the notes after them.", "values": {"refractive_index_at_long_wavelengths": 1.75, "electronic_permittivity": 3.06, "refractive_index_at_589_nm": 1.79, "refractive_index_at_589_nm_by_polarisation": {"at 49° from a": 1.47, "at 42° from b": 1.85, "at 38° from c": 2.01}, "birefringence_at_long_wavelengths": 0.492, "birefringence_at_589_nm": 0.549, "abbe_number": 25, "onset_of_direct_absorption_at_1_per_μm_eV": 4.47, "onset_above_band_gap_eV": 1.61, "onset_of_direct_absorption_at_10_per_μm_eV": 4.54, "direct_absorption_at_589_nm_per_μm": 0, "efficiency_of_an_ideal_solar_cell_0.5_μm_thick_by_direct_absorption_percent": 0.2}, "structure": {"cell": {"a": 4.912, "b": 6.427, "c": 18.702, "alpha": 80.95, "beta": 82.6, "gamma": 70.05}, "sites": [["Co", "1a", 0, 0, 0], ["C", "2i", 0.0532, 0.704, 0.1329], ["C", "2i", 0.0635, 0.0785, 0.4984], ["C", "2i", 0.1026, 0.4603, 0.2603], ["C", "2i", 0.1406, 0.6355, 0.2029], ["C", "2i", 0.1155, 0.373, 0.9106], ["C", "2i", 0.187, 0.1208, 0.5589], ["C", "2i", 0.2063, 0.9893, 0.6265], ["C", "2i", 0.2832, 0.9167, 0.1536], ["C", "2i", 0.298, 0.2979, 0.5506], ["C", "2i", 0.3374, 0.0365, 0.68], ["C", "2i", 0.4236, 0.3339, 0.6076], ["O", "2i", 0.0395, 0.6654, 0.7562], ["O", "2i", 0.1648, 0.2692, 0.9734], ["O", "2i", 0.198, 0.4322, 0.3192], ["O", "2i", 0.2039, 0.5333, 0.8834], ["O", "2i", 0.3802, 0.7902, 0.9522], ["N", "2i", 0.1447, 0.8798, 0.1032], ["N", "2i", 0.285, 0.7734, 0.2142], ["N", "2i", 0.4465, 0.2042, 0.6713], ["H", "2i", 0.0817, 0.1833, 0.4475], ["H", "2i", 0.109, 0.6159, 0.8073], ["H", "2i", 0.1233, 0.8509, 0.6381], ["H", "2i", 0.2869, 0.4055, 0.4994], ["H", "2i", 0.3461, 0.6689, 0.9324], ["H", "2i", 0.3867, 0.043, 0.1463], ["H", "2i", 0.3856, 0.7696, 0.2627], ["H", "2i", 0.3569, 0.9345, 0.7324], ["H", "2i", 0.5118, 0.4691, 0.6036], ["H", "2i", 0.5518, 0.7352, 0.9805]], "relaxed_in": "r²SCAN+rVV10", "starting_structure": "a measured one from the Crystallography Open Database"}, "ground_state": {"method": "r²SCAN+rVV10", "program": "dft", "energy_above_hull_meV_per_atom": 177, "magnetic_order": "ferromagnetic", "kind_of_order_is_decided_in_this_method": false}, "notes_on_the_results": {"notes": ["Every transition is moved up by 1.89 eV, which makes the least direct gap 3.12 eV, as in HSE06. The band gap in HSE06 is 2.86 eV, and without a phonon or the flip of a spin nothing is absorbed between the two.", "The transition across r²SCAN+rVV10's least direct gap, at the zone-boundary point k = (0, 0.5, 0.5), is forbidden or nearly so: its Kane energy 2|p|²/m is under 0.01 eV. The first transition at that point whose mean Kane energy is 1 eV or more lies 1.66 eV higher.", "Direct absorption that is under 1 per μm, but can still matter in a thick piece, begins at the least direct gap of 3.12 eV.", "Some polarisation reaches 1 per μm at 3.99 eV, but from 4.19 to 4.46 eV none does, and only at 5.18 eV do they all. The first polarisation lies at 42° from c and the last at 54° from a, 66° apart. In between, the strongest absorption falls back to 0.02 per μm, at 4.36 eV.", "Up to 10 eV, the mean ε₂, smoothed by 0.1 eV, has 5 peaks, of which the lowest in energy and the most prominent are 3.6 at 4.8 eV, 2.8 at 6.0 eV, 3.5 at 7.4 eV and 1.6 at 8.5 eV.", "Sunlight (AM1.5G) offers 2.7 mA/cm² above the band gap of 2.86 eV, of which a film 500 nm thick on a mirror, with no reflection at its front, absorbs 0.1 by direct transitions. With only the radiative loss of a perfect absorber with that gap, a film's efficiency would be 0.2%. That is as uncertain as the absorption near the edge.", "The shift exceeds the gap that it corrects, so the strength of the absorption near the edge is uncertain. Where that absorption is strong, the index is uncertain too, even at long wavelengths. In a magnet one shift for all transitions is crude, and those within an ion's own shell, which colour many such crystals, are missing.", "A weaker band lies below the main absorption, and the onset at 1 per μm may be either's.", "The remaining notes are on the crystal's structure and ground state.", "Its volume ends 7% smaller than in the measured structure from which it began. The calculation leaves out thermal and zero-point expansion.", "The magnetic order is undecided, since the lowest states are too close to rank with confidence.", "The magnetic order is in doubt, since the runs that ranked the orders may have filled the orbitals differently."]}, "run_times": {"this_property": ["HSE06 single point with band energies (59 atoms, 20 k-points, bands at 8 k-points, spin-polarised): 4.0 min on 32 vCPUs (Intel Xeon).", "r²SCAN+rVV10 single point with independent-particle optics (59 atoms, 70 k-points, 251 bands, k·p interpolation between the k-points, spin-polarised): 2.9 min on 16 vCPUs (AMD EPYC).", "r²SCAN+rVV10 single point with independent-particle optics (59 atoms, 70 k-points, 1 k-point for the optics, 75 empty bands, spin-polarised): 3.0 min on 16 vCPUs (AMD EPYC).", "Together these used 3.7 vCPU-hours."]}}